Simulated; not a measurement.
{"formula": "CaBiO3", "space_group": "R3", "property": "piezoelectric response", "method": {"name": "r²SCAN, from the Berry phases and stresses of strained cells, the Born charges and the vibrations at Γ, at 0 K", "program": "dft", "known_error": "In our tests of r²SCAN on three crystals like wurtzite, d₃₃ was 2 to 20% from the measured one, and a soft crystal's coefficients, or those whose electrons' and atoms' parts largely cancel, can be much further off."}, "notes": ["The coefficients are the independent ones of one domain, in Voigt's notation, with x along a and y in the plane of a and b. e is for a held strain, and d for a free crystal. Both change sign in the inverted crystal.", "The values leave out spin–orbit coupling.", "The remaining notes are on the crystal's structure and ground state.", "The gap in r²SCAN is typically 20 to 30% too narrow, by our tests."], "values": {"largest_longitudinal_e_C_per_m2": 1.78, "largest_longitudinal_d_pC_per_N": 19.8, "largest_shear_d_pC_per_N": 19.6, "size_of_hydrostatic_d_pC_per_N": 9.6, "largest_longitudinal_g_mV_m_per_N": 83.1, "largest_thickness_coupling_k2_percent": 10.4, "largest_shear_thickness_coupling_k2_percent": 7.5, "largest_clamped_film_e31f_C_per_m2": 1.03, "largest_harvesting_figure_GPa": 4.7, "e_C_per_m2": {"e11": -0.09, "e14": -0.23, "e15": 0.71, "e22": 0.09, "e31": 0.08, "e33": 1.78}, "d_pC_per_N": {"d11": -2.0, "d14": -4.7, "d15": 13.9, "d22": 1.3, "d31": -5.1, "d33": 19.8}, "elastic_constants_GPa": {"C11": 202, "C12": 102, "C13": 83.0, "C33": 133, "C44": 53.4, "C14": 0.5, "C15": 8.1}}, "structure": {"cell": {"a": 5.818, "c": 15.287}, "sites": [["Ca", "3a", 0, 0, 0], ["Ca", "3a", 0, 0, 0.494], ["Bi", "3a", 0, 0, 0.2181], ["Bi", "3a", 0, 0, 0.7081], ["O", "9b", 0.0443, 0.7081, 0.7734], ["O", "9b", 0.0612, 0.3761, 0.2813]], "relaxed_in": "r²SCAN", "starting_structure": "a calculated one from the Alexandria database"}, "ground_state": {"method": "r²SCAN", "program": "dft", "energy_above_hull_meV_per_atom": 20, "magnetic_order": "none"}, "notes_on_the_results": {"notes": ["The longitudinal e is largest in size along c, at +1.78 C/m². Of that, +0.32 comes from the electrons with the atoms held, and +1.46 from the atoms' shifts.", "A plate's most nearly longitudinal thickness vibration has a coupling k² of up to 10.4%, with the plate's normal along c. Along it, the static permittivity with the cell held is 23.1, and the stiffness against stretching is 133 GPa. A shear thickness vibration's k² is up to 7.5%, with the normal along (x, y, z) = (0.71, 0.14, 0.69). Its motion is along (x, y, z) = (−0.58, −0.20, 0.79), with an e of 0.77 C/m² in size and a stiffness at zero field of 39.2 GPa. The static permittivity along that normal is 21.1.", "In a film that its substrate holds in the plane, the transverse coefficient e₃₁,f, which is the charge on its faces for a stretch in the plane, is up to 1.03 C/m² in size, with the film's normal along (x, y, z) = (−0.07, 0.00, 1.00). With that normal, e₃₁,f is −1.03 C/m² for a stretch along (x, y, z) = (−0.51, 0.86, −0.03), against −1.01 for one across that. Of the −1.03, −0.34 comes from the electrons with the atoms held, and −0.69 from the atoms' shifts, to which the vibration at 216 cm⁻¹ (61% Ca and 39% O, by kinetic energy) gives −0.55. The harvesting figure e₃₁,f²/ε is up to 4.7 GPa, with the normal along (x, y, z) = (−0.07, 0.00, 1.00), where the film's relative permittivity is 25.7.", "In size, the largest longitudinal d is 19.8 pC/N, along c. The largest voltage coefficient g of a plate with electrodes on its faces, which is d over the free crystal's permittivity, both along its normal, is 83.1 mV m/N, along c. The largest shear coefficient of any cut is 19.6 pC/N in size, with the field along (x, y, z) = (−0.45, 0.60, 0.66), and the shear in a plane that contains the field. The hydrostatic coefficient, which is the polarisation that an equal pressure on all sides gives, is 9.6 pC/N in size. For a field along the polar axis, in whichever sense gives the larger result, the least of the three principal strain coefficients is −5.1 pC/N.", "The remaining notes are on the crystal's structure and ground state.", "The crystal lies 20 meV per atom above another structure of this formula, one from OQMD in space group R3 too but with its atoms arranged differently."]}, "run_times": {"this_property": ["r²SCAN DFPT Γ-point phonons, permittivity and Born charges with their ground state (10 atoms, 100 k-points, further k-points of its own for the field's response): 16 s on 16 vCPUs (AMD EPYC).", "r²SCAN single point with Berry-phase polarisation, 3 runs (10 atoms, 6×6×6 k-mesh): 14 to 34 s each on 4 vCPUs (Intel Xeon), summing to 77 s.", "r²SCAN single point with Berry-phase polarisation, 2 runs (10 atoms, 6×6×6 k-mesh): 18 to 28 s each on 16 vCPUs (Intel Xeon).", "Together these used 22 vCPU-minutes."]}}